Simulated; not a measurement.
{"material": "P4₂/mnm V₈N(100) on Fm-3m VN(100)", "family": "joints between two conductors", "design": {"substrate": "VN", "film": "V8N", "fit": 1}, "method": "One abrupt interface between two stoichiometric slabs in vacuum, at 0 K, with the film strained to the substrate. Indices are on the axes of each space group's standard setting. Each crystal was relaxed beforehand in r²SCAN+rVV10 in VASP. The learned potential PET-MAD ranked its faces and endings, and with D3 chose the arrangement, and but for magnetic metals and some other magnets set the film's thinning and inner displacements and each slab's far face, which DFT holds as they are. r²SCAN+rVV10 in our DFT code (PAW, 480 eV, dipole correction) relaxed up to 6 Å on each side of the interface, and the same atoms of each slab alone, for up to three pairs of endings. The values are those of the pair with the highest work of separation less the cost of its two cuts, which is the potential's less what the bare slabs gain in DFT.", "check_against_measurements": {"summary": "The works were compared with published values for 30 pairs. The 6 pairs of solid elements, whose values rest on estimated surface energies, were 0.27 J/m² off (root mean square), but the 24 of a metal on a carbide, nitride or boride, mostly measured as liquid drops and then raised by 28% (the median by which the solid metals' calculated surface energies exceed their liquids' measured surface tensions), were 1.3 J/m² too high on average, and their differences hardly beat predicting none (1.15 against 1.26 J/m²). The work functions of 41 faces, nearly all of elements, were 0.31 eV off, and 0.11 eV too low on average. Works between other compounds, and the distance, are unchecked. About a fifth of the library was added after this comparison: most of its magnets, ordered alloys and semimetals, every crystal of over 24 atoms, and those with Pr, Nd or a noble gas.", "properties": {"work of separation": {"bar": "missed, with an error in a change of 1.18 J/m², against a bar of 0.45 and 1.44 for predicting no change", "least_change_taken_as_resolved": "1.45 J/m²"}, "contact potential": {"bar": "missed, with an error in a change of 0.41 eV, against a bar of 0.30 and 0.82 for predicting no change", "least_change_taken_as_resolved": "0.45 eV"}}}, "warnings": ["VN is taken to have no magnetic order, and so has no spin here, whether or not r²SCAN would give it a moment.", "Nothing tests how far the two crystals would react in time, or whether this interface could be grown. Other faces, endings or oxygen contents can give very different values."], "substrate": {"formula": "VN", "space_group": "Fm-3m", "lattice_lengths_A": [4.099, 4.099, 4.099], "face": "(100)", "cells_in_the_ending": 1, "outer_planes_before_relaxing": "VN, VN at 2.0 Å", "on_the_relaxed_bare_face": "each element's outermost atom lies at a depth of 0.0 Å for N and 0.3 Å for V", "bare_work_function_eV": 3.77}, "film": {"formula": "V8N", "space_group": "P4_2/mnm", "lattice_lengths_A": [8.673, 8.673, 2.954], "face": "(100)", "cells_in_the_ending": 1, "outer_planes_before_relaxing": "V₂, V₂ at 0.4 Å, N at 1.4 Å, V₃ at 2.4 Å", "on_the_relaxed_bare_face": "each element's outermost atom lies at a depth of 0.0 Å for V and 1.3 Å for N", "note": "The lattice lengths are the unstrained crystal's, and the bare levels the strained film's.", "bare_work_function_eV": 4.9}, "fit": "1 cell of V₈N(100) on 3 of VN(100), with [001] along [011], in 25.2 Å² and 63 atoms; the film is strained by +0.3% and −1.9% in the plane and +0.9% along its normal", "values": {"work_of_separation_J_per_m2": 4.7, "shortest_distance_across_A": 1.9, "contact_potential_eV": 1.13}, "standard_errors": {}, "definitions": {"work_of_separation_J_per_m2": "The energy to part the interface into two relaxed slabs, with the film still strained.", "shortest_distance_across_A": "The shortest distance between an atom of the substrate and one of the film.", "contact_potential_eV": "The film's work function less the substrate's, on the bare faces that join."}, "search": ["the learned potential PET-MAD, with D3's dispersion, relaxed 30 placings of 3 pairs of endings, and has a work of separation of 4.96 J/m² for this one", "VN ends, before relaxing and in one cell of its face, in VN, VN at 2.0 Å", "V₈N ends, before relaxing and in one cell of its face, in V₂, V₂ at 0.4 Å, N at 1.4 Å, V₃ at 2.4 Å"], "other_endings": ["in the same DFT with V₈N ending in V₂, V₂ at 2.0 Å, V₂ at 2.2 Å (the cut goes through a plane of V₄, and leaves it partly filled, with V₂), which ranks 1.36 J/m² behind: contact potential +0.03 eV and work of separation 3.56 J/m², with a bare work function of 3.80 eV for V₈N and V–N nearest across (its joined cell's furthest atom, of V, moved 2.02 Å; less sure, for a rearranged joined cell and a rearranged bare slab)"], "bonding": "shortest distance across 1.90 Å (V–N, the film's atom first); contacts within 1.17 times their covalent radii and 0.7 Å of both atoms' shortest: V–N 27.8 per nm² at 1.90–2.22 Å, V–V 15.9 per nm² at 2.44–2.64 Å", "structure": {"cell_A": [[2.899, 0.0, 0.0], [0.0, 8.696, 0.0], [0.0, 0.0, 38.4]], "symbols": "V N V N V N V N V N V N V N V N V N V N V N V N V N V N V N V N V N V N V V V V N V V V V V V V V N V V V V V V V V N V V V V", "substrate_atoms": 36, "positions_from_the_learned_potential_A": [[1.45, 1.45, 7.66], [0.0, 2.9, 7.41], [0.0, 8.69, 9.46], [1.45, 1.45, 9.57], [1.45, 1.45, 11.61], [0.0, 0.0, 11.61], [0.31, 8.62, 13.54], [1.69, 1.44, 13.6], [1.57, 1.48, 15.59], [0.19, 8.69, 15.58], [0.23, 8.66, 17.51], [1.67, 1.45, 17.62], [1.45, 4.35, 7.66], [0.0, 5.8, 7.41], [0.0, 2.9, 9.46], [1.45, 4.35, 9.57], [1.45, 4.35, 11.61], [-0.0, 2.9, 11.61], [0.3, 2.92, 13.55], [1.69, 4.37, 13.7], [1.65, 4.37, 15.76], [0.18, 2.91, 15.63], [0.23, 2.97, 17.6], [1.67, 4.25, 18.52], [1.45, 7.25, 7.66], [0.0, 0.0, 7.41], [0.0, 5.79, 9.46], [1.45, 7.24, 9.57], [1.45, 7.25, 11.61], [-0.0, 5.8, 11.61], [0.29, 5.81, 13.53], [1.7, 7.22, 13.72], [1.65, 7.24, 15.87], [0.2, 5.81, 15.75], [0.22, 5.64, 17.77], [1.67, 7.24, 18.23], [1.67, 4.08, 30.99], [0.22, 5.9, 30.58], [1.67, 7.99, 30.49], [0.22, 1.45, 30.34], [1.66, 2.66, 29.72], [0.22, 3.6, 28.63], [1.67, 5.81, 28.55], [0.22, 7.94, 28.45], [1.67, 1.3, 28.25], [0.22, 5.59, 26.58], [1.67, 3.6, 26.35], [0.22, 1.49, 26.24], [1.67, 7.94, 26.23], [0.22, 6.95, 25.24], [1.67, 5.97, 24.24], [0.22, 3.71, 24.24], [1.67, 1.6, 24.12], [0.22, 8.31, 23.88], [1.67, 3.94, 22.28], [0.22, 5.96, 22.01], [1.67, 8.07, 21.91], [0.22, 1.61, 21.89], [1.67, 2.61, 20.88], [0.22, 3.73, 20.0], [1.67, 5.84, 19.93], [0.23, 7.84, 19.79], [1.67, 1.28, 19.52]], "relaxed_positions_A": [[1.45, 1.45, 7.66], [0.0, 2.9, 7.41], [0.0, 8.69, 9.46], [1.45, 1.45, 9.57], [1.45, 1.45, 11.61], [0.0, 0.0, 11.61], [0.02, 8.64, 13.6], [1.46, 1.44, 13.62], [1.44, 1.46, 15.65], [-0.01, 8.68, 15.62], [0.01, 8.65, 17.56], [1.45, 1.45, 17.66], [1.45, 4.35, 7.66], [0.0, 5.8, 7.41], [0.0, 2.9, 9.46], [1.45, 4.35, 9.57], [1.45, 4.35, 11.61], [0.0, 2.9, 11.61], [0.01, 2.93, 13.61], [1.45, 4.36, 13.72], [1.45, 4.39, 15.8], [-0.0, 2.92, 15.66], [0.01, 2.95, 17.63], [1.46, 4.22, 18.57], [1.45, 7.25, 7.66], [0.0, 0.0, 7.41], [0.0, 5.79, 9.46], [1.45, 7.24, 9.57], [1.45, 7.25, 11.61], [0.0, 5.8, 11.61], [-0.01, 5.79, 13.57], [1.45, 7.22, 13.73], [1.45, 7.23, 15.87], [0.0, 5.8, 15.78], [0.02, 5.63, 17.81], [1.46, 7.23, 18.31], [1.46, 4.03, 31.08], [0.01, 5.85, 30.67], [1.46, 7.94, 30.59], [0.01, 1.4, 30.43], [1.45, 2.62, 29.81], [0.01, 3.55, 28.72], [1.46, 5.76, 28.64], [0.01, 7.89, 28.55], [1.46, 1.25, 28.34], [0.01, 5.54, 26.67], [1.46, 3.55, 26.45], [0.01, 1.44, 26.33], [1.46, 7.89, 26.32], [0.01, 6.91, 25.33], [1.46, 5.92, 24.33], [0.01, 3.66, 24.33], [1.46, 1.57, 24.2], [0.01, 8.26, 23.97], [1.46, 3.91, 22.33], [0.01, 5.93, 22.1], [1.46, 8.03, 21.98], [0.01, 1.56, 21.95], [1.46, 2.55, 20.93], [0.01, 3.7, 20.06], [1.46, 5.81, 20.01], [0.01, 7.79, 19.84], [1.46, 1.25, 19.56]], "largest_force_eV_per_A": 0.072}, "run_times": ["structure search with the learned potential PET-MAD and D3 (63 atoms): 161 s on 16 vCPUs (AMD EPYC).", "r²SCAN+rVV10 relaxation of a slab in our DFT code, 5 runs (27 to 63 atoms): 42 to 297 s each on 16 vCPUs (AMD EPYC).", "r²SCAN+rVV10 single point of a slab in our DFT code, 5 runs (27 to 63 atoms): 23 to 117 s each on 16 vCPUs (AMD EPYC, Intel Xeon)."]}